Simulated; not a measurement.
{"fragment": "F", "formula": "F", "covered_by": "C*, 8 in the cell, or 7.9 a nm²", "face": "RhAl(110)", "about": "Part of a network of reactions for the thermal atomic layer deposition of RhAl on itself. The slab was cut from the crystal at rev-vdW-DF2's lattice (a = 2.990 Å), and is 6.4 Å thick, with its lowest 50% of atoms held and Al and Rh outermost. In rev-vdW-DF2 it had the lowest surface energy of 8 endings of 5 low-index faces that aren't polar, each in its smallest cell, at chemical potentials midway between those of the film's equilibria with its two neighbouring solids. In rev-vdW-DF2's tests of this slab with Cl, CO and an adatom, a finer k-mesh than the energies' moved an energy of adsorption by up to 0.04 eV (2.3%), a wider cell (where the site was the same) by 0.009 eV (0.5%), and more held layers by 0.06 eV (3.7%), where the percentages are of those energies' mean size.", "method": "Plane-wave PAW DFT in our DFT code. rev-vdW-DF2 made the structures and vibrations, from starts that learned potentials proposed, and r²SCAN+rVV10, optB88-vdW and RPBE are single points on those structures. optB88-vdW is close kin to rev-vdW-DF2, so their agreement shows little. RPBE has no dispersion, so it binds large fragments too weakly, to the slab and to each other. A star marks what is adsorbed. Energies are electronic, with no zero-point energy unless they say so. PET-MAD ran with D3 dispersion. The slab is Al32Rh32, with its lowest 32 atoms held, in a cell of 1.01 nm² by 22.5 Å, with a dipole correction. Its k-mesh is 2×2 shifted for structures and 3×3 for energies, which are extrapolated from a Gaussian smearing of 0.2 eV. Each energy had a search for lower electronic states. rev-vdW-DF2's also tested for a magnet, and the other methods have spin only where it found one. In a bond or a structure the slab's atoms are marked (s) and the layer's (l), and z is from the slab's highest atom under the layer alone. Atoms count as bonded within 1.22 times the sum of their covalent radii plus 0.1 Å, and hollows of different stacking aren't told apart. Wavenumbers are with the slab held still, so by the reduced mass the stretch of a bond to one of its atoms is too low, by up to about half where that atom is much the lighter. The layer is held still too, so the stretch of a heavy atom's bond to one of its light atoms can be several times too low. The layer's copies are spectators, and whatever the equation names is added to them. Every structure has that same count, which stay whole on the slab but are arranged anew, and its energy is taken against the layer alone, as its own search arranged it, which needn't be the lowest way. What is added can squeeze the spectators into the rest of a small cell, which can cost more than on a wide face at this coverage. Only a metal atom that is added, bare or in a complex, may bond to spectators, and not if one of its ligands is their like. Any other bond to one counts as another species, and so as another step. Whether such a layer would form, or last at a process's temperature, isn't tested here.", "the_layer_alone_in_rev-vdW-DF2": {"copies_by_their_bonds": {"C to 2 Al and 2 Rh": 6, "C to 1 Al and 2 Rh": 1, "C to 2 Al and 3 Rh": 1}, "it_rebuilds_the_face": "It moves atoms of the slab by up to about 1.5 Å."}, "known_errors": ["Against 9 binding energies of H, O and small molecules on Ru, Rh and Ir, derived from measurements, the mean absolute error was 0.33 eV (29% of the mean size) in rev-vdW-DF2, 0.49 (43%) in r²SCAN+rVV10, 0.33 (29%) in optB88-vdW and 0.29 (25%) in RPBE. In rev-vdW-DF2, all of them were too strong. RPBE's error is mostly that of NH₃ and two alkanes, which it binds too weakly or not at all. In rev-vdW-DF2, 7 differences between them of over 0.2 eV (0.61 on average) were 25% off, and 100% had the right sign. So rev-vdW-DF2 missed our pass mark (0.2 eV and 25%, with differences under 50% off and 85% right in sign). Trends between faces are barely tested. No measured case had a halogen, a precursor or a large ligand, or was on Mo or a compound.", "That check is of clean faces. Among spectators only two values were checked, water's binding among O on Ru and CO's barrier to burning among O on Rh (with 0.44 of a layer, against the measured 0.5), and the mean absolute error was 0.18 eV (20% of the mean size) in rev-vdW-DF2, 0.33 (37%) in r²SCAN+rVV10, 0.18 (21%) in optB88-vdW and 0.27 (30%) in RPBE. These are too few for a pass.", "A lower arrangement may exist. A fragment that is no step's reactant has seldom had such a start.", "Of 161 random states and tops on covered faces, a search twice as long from another seed found one lower by over 0.1 eV for 29 (18%), by 1.12 eV at most, and only a higher one for 25. It found one for 1 of the 2 that had none.", "In 14 random cases with no spin in the narrower cells, VASP's r²SCAN+rVV10 gave the saddles' heights over their two ends within 0.008 eV of this program's on average (1.0% of their mean size), and 0.04 eV at worst."], "search": "The learned potential PET-MAD relaxed 128 starts, and then 64 changes to the lowest. Some were set aside, as two spectators came within bonding distance (29 starts); it bonded to a spectator (7 starts); one of the slab's atoms left its site (5 starts). Another learned potential relaxed the lowest again. DFT relaxed 4 of the proposed structures.", "reaction": "F(g) → F*", "its_energy_eV": {"covered": {"rev-vdW-DF2": -6.01, "r²SCAN+rVV10": -5.92, "optB88-vdW": -6.1, "RPBE": -5.54, "range": "0.56 eV, 10% of their mean size (0.18 eV without RPBE)", "signs": "agree"}, "clean": {"rev-vdW-DF2": -4.72, "r²SCAN+rVV10": -4.56, "optB88-vdW": -4.76, "RPBE": -4.29}}, "rise_from_the_clean_face_eV": {"rev-vdW-DF2": -1.29, "r²SCAN+rVV10": -1.37, "optB88-vdW": -1.34, "RPBE": -1.24, "range": "0.13 eV, 10% of their mean size (0.08 eV without RPBE)", "signs": "agree"}, "in_rev-vdW-DF2": {"bonded": "F to 1 Al", "bonded_on_the_clean_face": "F to 1 Al", "bonds_to_the_slab_Å": {"F1–Al(s)": [1.66]}, "bader_charge_e": -0.87, "work_function_eV": {"the_layer_alone": 5.12, "with_it": 5.6}, "to_the_nearest_spectators_Å": ["F1–C(l) 3.19", "F1–C(l) 3.27", "F1–C(l) 4.06"], "structure_Å": "F1 0.00 0.00 2.06; Al(s) -0.55 -0.32 0.53; C(l) -0.06 -1.98 -0.44; C(l) -2.39 -0.13 -0.17; C(l) 1.35 3.11 -0.17"}, "doubts": ["Some of these results are doubtful; see the notes after them."], "notes_on_the_results": {"doubts": ["F*, with the layer, moves an atom of the slab by about 1.97 Å, so it doesn't simply lie on the face as that was cut.", "In rev-vdW-DF2 3 of 4 starts of F* didn't stay as they were. The lowest of those moved an atom of the surface by 2.6 Å, 0.81 eV below the given state, which may be short-lived.", "The layer itself may not last. In rev-vdW-DF2 a structure of it in which one of the slab's atoms left its site lay 0.53 eV lower, and was set aside."]}, "run_times": ["a search for a fragment's layers with the learned potential PET-MAD (80 atoms): 2,221 s on 16 vCPUs (AMD EPYC).", "anneals by molecular dynamics, and relaxations with a learned potential, and not DFT (72 atoms): 85 s on one shared H100.", "relaxations with a learned potential, and not DFT, 2 runs (72 to 73 atoms): 1 to 2 s each on one shared H100.", "rev-vdW-DF2 relaxation of a slab in our DFT code, 9 runs (72 to 73 atoms): 49 to 237 s each on 16 vCPUs (AMD EPYC, Intel Xeon).", "rev-vdW-DF2 single point on a slab in our DFT code, with a search for lower electronic states, 3 runs (72 to 73 atoms): 37 to 323 s each on 16 vCPUs (AMD EPYC, Intel Xeon).", "a search for a fragment's poses with the learned potential PET-MAD (65 atoms): 43 s on 16 vCPUs (AMD EPYC).", "a search for a fragment's poses among spectators with the learned potential PET-MAD (73 atoms): 470 s on 16 vCPUs (AMD EPYC).", "r²SCAN+rVV10 single point on a slab in our DFT code, with a search for lower electronic states, 2 runs (72 to 73 atoms): 100 to 104 s each on 16 vCPUs (AMD EPYC).", "optB88-vdW single point on a slab in our DFT code, with a search for lower electronic states, 2 runs (72 to 73 atoms): 44 to 57 s each on 16 vCPUs (AMD EPYC).", "RPBE single point on a slab in our DFT code, with a search for lower electronic states, 2 runs (72 to 73 atoms): 33 to 114 s each on 16 vCPUs (AMD EPYC, Intel Xeon).", "rev-vdW-DF2 force constants of an adsorbate by finite differences in our DFT code (73 atoms): 61 s on 16 vCPUs (AMD EPYC)."]}